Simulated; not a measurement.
{"formula": "Na2Ta2(P2O7)3", "space_group": "P6_3/m", "property": "band gap", "method": {"name": "HSE06, without phonons or spin–orbit coupling, but for the values that name the coupling", "program": "dft"}, "notes": ["The change that spin–orbit coupling makes to the gap is from HSE06 made self-consistent with it."], "values": {"band_gap_eV": 5.22, "gap_type": "direct", "valence_top_at": "Γ", "conduction_bottom_at": "Γ", "least_direct_gap_eV": 5.22, "band_gap_with_spin_orbit_eV": 5.17, "least_direct_gap_with_spin_orbit_eV": 5.17}, "structure": {"cell": {"a": 9.087, "c": 12.668}, "sites": [["Na", "2a", 0, 0, 0.25], ["Na", "2b", 0, 0, 0], ["Ta", "4f", "1/3", "2/3", 0.0247], ["P", "12i", 0.0211, 0.3593, 0.6346], ["O", "6h", 0.442, 0.3805, 0.25], ["O", "12i", 0.0423, 0.2098, 0.6266], ["O", "12i", 0.1428, 0.5111, 0.5657], ["O", "12i", 0.1623, 0.6785, 0.1122]], "relaxed_in": "r²SCAN", "starting_structure": "a calculated one from the Materials Project"}, "ground_state": {"method": "r²SCAN", "program": "dft", "energy_above_hull_meV_per_atom": 0, "band_gap_eV": 4.08, "band_gap_with_spin_orbit_eV": 4.02, "magnetic_order": "none"}, "notes_on_the_results": {"on_the_method": {"known_error": "In our tests on 35 oxides of early transition metals to which it gave over 4 eV, HSE06's gap was always wider than the measured one, mostly an edge of absorption, by 1.0 eV on average."}}, "run_times": {"this_property": ["HSE06 single point with band energies (62 atoms, 2×2×2 k-mesh, bands at 2 k-points): 35 s on 32 vCPUs (AMD EPYC).", "HSE06 single point (62 atoms, 2×2×2 k-mesh): 24 s on 32 vCPUs (AMD EPYC).", "HSE06+SOC single point (62 atoms, 2×2×2 k-mesh): 2.4 min on 32 vCPUs (AMD EPYC).", "Together these used 1.8 vCPU-hours."]}}